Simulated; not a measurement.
{"property": "adsorption energy", "adsorbate": "MoCl5", "adsorbate_name": "molybdenum pentachloride", "adsorbate_formula": "Cl5Mo", "surface": "bare monoclinic HfO₂(001)", "series": ["Adsorption of compounds of Mo on bare monoclinic HfO₂(001), changing the ligands", "Adsorption of the compounds MCl5 on bare monoclinic HfO₂(001), changing the central atom M", "Adsorption of MoCl5 on monoclinic HfO₂(001), changing how the surface is ended"], "definition": "The energy of the slab with one adsorbate, less those of the relaxed clean slab and the free adsorbate, so that a negative one means binding. It has no zero-point, thermal or spin–orbit term.", "method": "Plane-wave PAW DFT, with a dipole correction and Gaussian smearing of 0.01 eV, extrapolated to none. r²SCAN+rVV10 relaxed the slabs at a cutoff of 570 eV with the Γ point. rev-vdW-DF2, RPBE-D3, HSE06-D3 and ωB97M-V are self-consistent single points on those structures, at 510 eV (570 for ωB97M-V). D3 is the dftd3 library's, with zero damping for RPBE and Becke–Johnson damping for HSE06. The free adsorbate is in a box, at Γ. The DFT code's cutoffs are the middle of a smooth edge, and its single points have its search for lower electronic states. Its runs with the adsorbate are spin-polarised, with the total moment held.", "slab": "The slab was cut from the bulk crystal, with 4 trilayers, of which the lowest is held. Its back is bare and relaxed. Its cell has 64 O and 32 Hf, and one adsorbate on one side, which is 0.95 per nm².", "search": "The learned potential PET-MAD with D3 and another learned potential proposed poses from 208 starts and 48 further moves. DFT took a few steps in 10 trials, and went on to relax 4. The search was for the whole molecule, and didn't look for its reactions, whose products may lie much lower. Starts were put in contact, so a barrier may lie between the gas and a structure here.", "known_errors": "Against 25 measured energies of small molecules on bare MgO, TiO₂ and ZnO, r²SCAN+rVV10 passed our check. It missed them by 0.12 eV on average (20% of their mean), always binding too strongly, and changes between like cases by 0.08 eV (23%). The other methods' errors in the energies were 9% in rev-vdW-DF2, 17% in RPBE-D3, 24% in HSE06-D3 and 19% in ωB97M-V. None of those adsorbates had Cl or Mo, so this case counts as unchecked. In 76 adsorptions of molecules on silicon and, less often, its oxide and nitride, mostly weak ones, the mean differences from our values corrected to CCSD(T) were 8% (0.05 eV) for r²SCAN+rVV10, 10% for rev-vdW-DF2, 12% for ωB97M-V, 15% for RPBE-D3 and 17% for HSE06-D3. In 70 random cases, two searches that were at least as thorough as this one differed by over 0.05 eV in five (by up to 1.2 eV, or about 50%), and in a sixth only one of them found a minimum with the molecule whole. So a lower structure is missed in a few per cent or more. In 25 cases, 1.3 to 2 times the area moved the energy by 0.02 eV on average (1%), and 0.19 at most. In 27 cases on nine crystalline faces, a slab half as thick again moved it by 0.01 eV on average (1%) and 0.08 at most, but on rutile TiO₂(110) the thickness moved it by up to 0.3 eV (12%).", "notes": ["The energies here count from a higher, metastable form."], "adsorption_energy_eV": {"r²SCAN+rVV10": -3.83, "rev-vdW-DF2": -3.12, "RPBE-D3": -2.62, "HSE06-D3": -3.98, "ωB97M-V": -4.03}, "agreement": "The 5 functionals agree on the sign. They span 1.41 eV, or 37% of r²SCAN+rVV10's value.", "log10_of_the_desorption_rate_per_s": {"about": "Only an estimate, which takes the binding energy for the barrier. Its prefactor of 1e16 per second is assumed, and could be off by two or three powers of ten. Each 0.1 eV of error in the energy is about another, and r²SCAN+rVV10 mostly binds too strongly, so the true rate is probably higher, and may lie outside the range. A reaction may come first.", "150 °C": {"r²SCAN+rVV10": -30, "range_over_the_functionals": [-32, -15]}, "300 °C": {"r²SCAN+rVV10": -18, "range_over_the_functionals": [-19, -7]}}, "in_r²SCAN+rVV10": {"geometry": {"about": "A bond here is a distance within 0.4 Å of the sum of two covalent radii, or 0.3 Å with H.", "binding": "Its Mo is bonded to 1 O of the surface; 2 of its Cl are each bonded to 2 Hf of the surface; 2 of its Cl are each bonded to 1 Hf of the surface.", "bonds_to_the_surface": {"adsorbate Mo (which had bonds to 5 Cl) to surface O (which had bonds to 2 Hf)": {"ang": [1.78], "bond_index_ICOBI": [1.32]}, "adsorbate Cl (which had bonds to 1 Mo) to surface Hf (which had bonds to 5 O)": {"ang": [2.75, 2.77, 2.8, 3.11], "bond_index_ICOBI": [0.32, 0.32, 0.29, 0.14]}, "adsorbate Cl (which had bonds to 1 Mo) to surface Hf (which had bonds to 6 O)": {"ang": [2.8, 3.15], "bond_index_ICOBI": [0.31, 0.11]}}, "height_of_its_lowest_Cl_over_the_outermost_O_ang": 1.24, "its_most_changed_bonds_free_and_adsorbed_ang": {"Mo–Cl": [[2.306, 2.572], [2.235, 2.409], [2.222, 2.341], [2.307, 2.361]]}, "largest_move_in_the_slab_but_for_H_ang": {"Hf": 0.46}, "shortest_distance_to_its_periodic_images_ang": 5.3}, "parts_of_the_energy_eV": {"straining_the_slab": 2.33, "straining_the_adsorbate": 1.49, "between_its_periodic_images_without_the_slab": 0.01, "joining_the_two_in_those_shapes": -7.66}, "rVV10's_term_within_the_whole_eV": -0.79, "bader_charges_e": {"net_on_the_adsorbate's_atoms": -0.46, "at_its_closest_bonds_before_and_after": {"adsorbate Mo (which had bonds to 5 Cl)": [2.08, 2.21], "surface O (which had bonds to 2 Hf)": [-1.32, -1.05], "surface Hf (which had bonds to 5 O)": [2.65, 2.67], "adsorbate Cl (which had bonds to 1 Mo)": [-0.46, -0.63]}}, "dipole_of_the_free_adsorbate_debye": 0.6, "shift_of_the_vacuum_level_on_adsorption_eV": 0.13, "moments_muB": {"free_adsorbate": 1.0, "clean_slab": 0.0, "slab_with_the_adsorbate": 1.0, "of_which_on_the_adsorbate_by_hirshfeld": 1.01}, "vibrations": {"about": "Harmonic and unscaled. The slab is fixed but for atoms bonded to the adsorbate (unless 6.5 or more times as heavy as their partner), so some modes are partly the slab's. The zero-point change is with all of it fixed. The adsorbed list has only modes with over 12% of their kinetic energy on the adsorbate, so it may lack the Mo–O stretching against the surface, in which mostly the slab's lighter atom moves. Modes against the surface are rough, and those under 100 cm⁻¹ aren't listed.", "free_per_cm": [442, 415, 394, 383, 321, 184, 177, 175, 147, 123], "adsorbed_per_cm": [406, 364, 346, 339, 311, 292, 244, 226, 223, 222, 212, 200, 199, 195, 193, 189, 176, 164, 161, 159, 154, 145, 123, 108, 102], "change_of_zero_point_energy_on_adsorption_eV": 0.04}, "other_relaxed_structures": [{"binding": "Its Mo is bonded to 1 O of the surface; 1 of its Cl is bonded to 2 Hf of the surface; 1 of its Cl is bonded to 1 Hf of the surface. Within the slab 1 Hf–O bond opened.", "closest_bonds": ["adsorbate Mo (which had bonds to 5 Cl) to surface O (which had bonds to 2 Hf), 1.81 Å", "adsorbate Cl (which had bonds to 1 Mo) to surface Hf (which had bonds to 5 O), 2.58 Å"], "energy_from_the_same_zero_eV": -3.62}, {"binding": "It is split into Cl4Mo (bonded to the surface's Hf and O) and Cl (bonded to the surface's Hf). Within the adsorbate 1 Mo–Cl bond opened. Within the slab 2 Hf–O bonds opened and 1 Hf–O bond formed.", "energy_from_the_same_zero_eV": -3.75}], "structure": {"about": "In Å, from the slab's nearest atom, with z along the outward normal.", "cell_ang": [[10.179, 0.0, 0.0], [0.0, 10.368, 0.0], [0.0, 0.0, 31.0]], "adsorbate": ["Mo -0.13 -0.05 1.78", "Cl -0.30 2.35 1.71", "Cl 2.41 -0.14 1.37", "Cl -2.49 0.07 1.70", "Cl -0.18 -2.39 1.87", "Cl 0.46 0.09 3.97"], "nearest_atoms_of_the_slab": ["O 0.00 0.00 0.00", "Hf 3.54 1.41 -0.59", "Hf -1.78 1.63 -0.51", "Hf 1.49 -1.52 -0.88", "O 2.42 -2.91 0.20", "O -2.97 2.89 0.32", "O -2.90 -2.63 0.24", "O -0.35 2.68 -1.37", "O -5.02 0.23 -0.08", "O 2.40 2.83 0.23", "Hf -1.52 -3.75 -0.59", "Hf -3.87 -1.20 -0.83", "O 2.83 -0.17 -1.76", "O -0.22 -2.47 -1.36", "O -0.09 -5.08 0.02", "Hf 1.12 3.96 -0.81", "O -2.32 -0.02 -1.66"]}}, "orbital_levels_from_the_vacuum_eV": {"about": "A thin slab's edges differ from a thick crystal's, and may be those of either face. An empty level within 1.2 eV of the vacuum is left out.", "r²SCAN+rVV10": {"clean_slab_over_the_whole_zone": {"highest_filled": -7.39, "lowest_empty": -3.16}, "free_adsorbate": {"highest_filled": -6.44, "lowest_empty": -5.95}, "with_the_adsorbate_on_the_mesh": {"highest_filled": -7.0, "lowest_empty": -5.98, "shares_of_those_on_the_adsorbate": [0.8, 0.82]}}, "HSE06": {"clean_slab_over_the_whole_zone": {"highest_filled": -8.09, "lowest_empty": -2.76}, "free_adsorbate": {"highest_filled": -7.36, "lowest_empty": -5.7}, "with_the_adsorbate_on_the_mesh": {"highest_filled": -7.84, "lowest_empty": -5.68, "shares_of_those_on_the_adsorbate": [0.7, 0.82]}}}, "runs_below": "They are those on the slab with its adsorbate, and any that ran out of memory. The references' had like inputs, and are left out with their warnings. The first steps were stopped after six on purpose, which the DFT code can call a failure.", "run_times": ["relaxations with a learned potential, and not DFT (102 atoms): 39 s on one shared H100.", "search for poses with the learned potential PET-MAD-S 1.6.0 and D3 (102 atoms): 991 s on 16 vCPUs (AMD EPYC).", "r²SCAN+rVV10 first steps from several poses in the DFT code, 3 runs (102 atoms): 381 to 1,767 s each on 8 vCPUs (AMD EPYC, Intel Xeon).", "r²SCAN+rVV10 relaxation, 2 runs (102 atoms): 247 to 281 s each on 8 vCPUs (Intel Xeon).", "r²SCAN+rVV10 forces at displaced structures, for vibrations, in the DFT code (102 atoms): 5,109 s on 8 vCPUs (AMD EPYC).", "r²SCAN+rVV10 single point, 3 runs (102 atoms): 404 to 908 s each on 8 vCPUs (Intel Xeon).", "rev-vdW-DF2 and RPBE single points (102 atoms): 375 s on 8 vCPUs (Intel Xeon).", "HSE06 single point (102 atoms): 3,324 s on 8 vCPUs (Intel Xeon).", "run in the DFT code that needed more memory: 1,774 s on 8 vCPUs (Intel Xeon).", "ωB97M-V single point (102 atoms): 3,629 s on 16 vCPUs (AMD EPYC)."]}